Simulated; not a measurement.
{"formula": "CsAuSe2", "space_group": "P4/mbm", "property": "effective masses", "method": {"name": "r²SCAN+rVV10 without spin–orbit coupling or phonons, as the bare bands' conductivity masses, averaged over each edge's carriers at 300 K", "program": "The DFT code and BoltzTraP2 26.3.1", "known_error": "In our tests against HSE06 with spin–orbit coupling, r²SCAN's mean masses were 8% off for the electrons of 12 semiconductors and 13% off for the holes of nine, which were mostly too light."}, "notes": ["A carrier's mass is the harmonic mean over directions.", "The distance to the next band is the least at one k-point, among the states within 0.1 eV of the edge.", "Spin–orbit coupling splits a degenerate valence top, and can make the holes' density-of-states mass lighter.", "Coordinates of k are in the reciprocal axes of the conventional cell."], "caution": "The crystal's structure or ground state is in some doubt; see the notes after the results.", "values": {"electron_mass_mₑ": 0.6, "electron_masses_by_direction_mₑ": {"in the ab plane": 1.8, "along c": 0.26}, "electron_density_of_states_mass_mₑ": 2.2, "effective_density_of_conduction_states_at_300_K_per_cm3": 8.5e+19, "conduction_bottom_at": "near k = (0.5, 0.5, 0.23)", "distance_to_the_next_conduction_band_eV": 0.0, "hole_mass_mₑ": 1.1, "hole_masses_by_direction_mₑ": {"in the ab plane": 1.1, "along c": 1.1}, "hole_density_of_states_mass_mₑ": 2.1, "effective_density_of_valence_states_at_300_K_per_cm3": 7.7e+19, "valence_top_at": "M", "distance_to_the_next_valence_band_eV": 0.0}, "structure": {"cell": {"a": 8.215, "c": 3.744}, "sites": [["Cs", "2a", 0, 0, 0], ["Au", "2d", 0, 0.5, 0], ["Se", "4h", 0.1414, 0.6414, 0.5]], "relaxed_in": "r²SCAN+rVV10", "starting_structure": "a calculated one, made by putting other elements into a structure from the Materials Project or the Crystallography Open Database and relaxing it with the learned potential PET-OMat"}, "ground_state": {"method": "r²SCAN+rVV10", "program": "dft", "energy_above_hull_meV_per_atom": 0, "magnetic_order": "none"}, "notes_on_the_results": {"notes": ["Two bands meet at the conduction bottom, to within 5 meV.", "Two bands meet at the valence top, to within 5 meV.", "The remaining notes are on the crystal's structure and ground state.", "Learned potentials relaxed some other structures of this formula and put them higher, and DFT didn't calculate them, so one may still be lower.", "At its size, the gap in r²SCAN+rVV10 is typically 20 to 40% too narrow, by our tests, and can be under half the real one."]}, "run_times": {"this_property": ["r²SCAN+rVV10 single point with band energies, 2 runs (8 atoms, 32 k-points): 8 s (bands at 1 k-point) and 11 s (bands at 36 k-points) on 4 vCPUs (AMD EPYC).", "r²SCAN+rVV10 single point with band energies, 5 runs (8 atoms, 32 k-points): from 8 s (bands at 234 k-points) to 16 s (bands at 320 k-points) on 16 vCPUs (AMD EPYC), summing to 61 s.", "BoltzTraP2, band interpolation and Boltzmann transport (8 atoms, 5 bands, 731 irreducible k-points): 24 s on 4 vCPUs (Intel Xeon).", "Together these used 19 vCPU-minutes."]}}